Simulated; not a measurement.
{"formula": "Sm3CoAlS7", "space_group": "P6_3", "property": "phonon spectrum", "method": {"name": "harmonic phonons by finite displacements in r²SCAN", "program": "Our DFT code for the forces and phonopy 4.13 for the interpolation, with our own scripts for the force constants and sums"}, "notes": ["The force constants are from frozen waves at 8 distinct wavevectors, on a superlattice that is at least 12 Å across.", "Its magnetic state has less symmetry than its space group, as has any distortion that comes with it, which can split modes, and where it makes two kinds of one named point, the softer is listed.", "The zone's boundary is listed only where a wave doubles the cell.", "The dispersion's lines are in the reciprocal axes of the conventional cell, and run from Γ up to the wave that doubles the primitive cell. A point with * is interpolated, which is least sure for the lowest branches, and can make a real mode imaginary. The moments make some equivalent directions unlike. Each line is only one of those, and its indices don't say which. Without the LO–TO splitting, its longitudinal modes may be too low at ζ = 0, and any interpolated point is less sure.", "A negative frequency is an imaginary one.", "Our tests of these vibrations against measurement had no crystal with a partly filled 4f shell in the core.", "The remaining notes are on the crystal's structure and ground state.", "Sm is calculated as trivalent, with its 4f electrons held in the core, so their moment and levels are left out. Its PAW file is pslibrary's, regenerated with an added f projector that was set by agreement with VASP.", "Sm's empty 4f level may really lie below the conduction band, and narrow the gap.", "r²SCAN can choose the wrong magnetic order, or give one to a crystal that really has none."], "caution": "Some of these results are doubtful; see the notes after them.", "values": {"has_imaginary_modes": null, "most_imaginary_frequency_cm-1": null, "most_imaginary_at": null, "highest_frequency_cm-1": null, "optical_frequencies_at_gamma_cm-1": null, "frequencies_at_zone_boundary_cm-1": null, "dispersion_cm-1": null, "density_of_states": null, "mean_frequency_cm-1": null, "zero_point_energy_meV_per_atom": null, "vibrational_entropy_J_per_K_mol_atoms": null, "isochoric_heat_capacity_J_per_K_mol_atoms": null}, "structure": {"cell": {"a": 9.764, "c": 6.179}, "sites": [["Sm", "6c", 0.1548, 0.3769, 0], ["Co", "2a", 0, 0, 0.3199], ["Al", "2b", "1/3", "2/3", 0.4243], ["S", "2b", "1/3", "2/3", 0.7845], ["S", "6c", 0.0988, 0.2323, 0.5857], ["S", "6c", 0.0928, 0.5698, 0.2755]], "relaxed_in": "r²SCAN", "starting_structure": "a calculated one from the Materials Project"}, "ground_state": {"method": "r²SCAN", "program": "our DFT code", "energy_above_hull_meV_per_atom": 16, "magnetic_order_without_4f_moments": "antiferromagnetic", "kind_of_order_is_decided_in_this_method": false}, "notes_on_the_results": {"notes": ["Harmonic force constants are symmetric, but those from this crystal's frozen waves depart from that by up to 1.1 eV/Å², where under 0.01 is usual. So the waves' forces are unsound, perhaps because the electrons didn't keep one state as the atoms moved, and they don't show whether the crystal would distort. None of the spectrum's numbers counts as a value.", "No Born charges could be had, so the LO–TO splitting is left out near Γ, and the top of each band of modes may be too low. So may the highest frequency, and any gap between the bands may be too wide or not be real.", "There are imaginary modes at 4 of the 8 wavevectors that were calculated. The lowest calculated mode is 393i cm⁻¹ at M. It has 44% of its kinetic energy on Co, 42% on S and 14% on Sm. Co moves furthest.", "The sums over the modes don't count as values, since they need every mode to be real. With every imaginary mode, which is 1.7% of all, taken as a real one of the same size, the sums over the zone give a mean frequency of 207 cm⁻¹, a zero-point energy of 38.5 meV per atom, and at 298 K an entropy of 30.4 and a heat capacity of 22.6 J/(K·mol of atoms). The lowest gap in the spectrum runs from 314 to 361 cm⁻¹.", "In a magnet with a gap, an imaginary mode of over half the spectrum's highest frequency may mean that the electrons' calculated state is itself unstable, or nearly so, to another order of charges or orbitals. Its size may then be far off, and it needn't show that the real crystal distorts.", "The forces are those of its calculated antiferromagnetic order at 0 K.", "The remaining notes are on the crystal's structure and ground state.", "In its magnetic order, a distortion shifts atoms by up to 0.02 Å, which is averaged out in the structure that is given.", "Without a U, the gap in r²SCAN of a compound with moments on an open d shell can be several times too narrow."], "on_the_method": {"known_error": "This calculation's forces are unsound, so the errors that the method had in our tests don't apply to it."}}, "run_times": {"this_property": ["Our DFT code, r²SCAN single point, 325 runs (spin-polarised): from 4.1 min (48 atoms, 64 k-points) to 33 min (96 atoms, 32 k-points) on 16 vCPUs, summing to 81 h.", "Our DFT code, PBEsol+U single point, 4 runs (48 atoms, 12 k-points, spin-polarised): 8.3 to 13 min each on 16 vCPUs (AMD EPYC), summing to 43 min.", "Our DFT code, PBEsol+U search for the lowest filling of the orbitals (48 atoms, 4 k-points, spin-polarised, light settings): 5.5 min on 4 vCPUs (AMD EPYC).", "Our DFT code, PBEsol+U search for the lowest filling of the orbitals (48 atoms, 4 k-points, spin-polarised, light settings): 6.2 min on 16 vCPUs (AMD EPYC).", "Our DFT code, PBEsol+U relaxation, 4 runs (48 atoms, spin-polarised): from 8.6 min (12 k-points, 7 steps) to 37 min (20 k-points, 12 steps) on 16 vCPUs, summing to 70 min.", "Our DFT code, PBEsol+U single point with band energies, 2 runs (48 atoms, 40 k-points, spin-polarised): 5.8 min (bands at 16 k-points) and 10 min (bands at 44 k-points) on 16 vCPUs (AMD EPYC).", "Our DFT code, PBEsol+U DFPT permittivity and Born charges with their ground state (48 atoms, 24 k-points, spin-polarised): 2.4 h on 32 vCPUs (Intel Xeon).", "phonopy, phonon spectrum and thermal properties from given force constants (24 atoms): 3 s on 4 vCPUs (AMD EPYC).", "phonopy, phonon density of states from given force constants (24 atoms): 2 s on 4 vCPUs (AMD EPYC).", "phonopy, phonon dispersion from given force constants (24 atoms): 2 s on 4 vCPUs (AMD EPYC).", "Together these used 1403 vCPU-hours."]}}